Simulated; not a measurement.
{"material": "amorphous Sm₀.₈Sc₀.₂O₁.₅ on 4H-SiC", "family": "amorphous insulators on GaN and silicon carbide", "design": {"channel": "4H-SiC", "host": "Sm", "guest": "Sc", "share": 0.2, "nitrogen": 0}, "what": "one cell of amorphous Sm₀.₈Sc₀.₂O₁.₅", "formula": "Sc8Sm32O60", "method": "Quenched from the melt with the learned potential PET-MAD, which also gave the vibrations, and relaxed with its cell in r²SCAN (our DFT code). The gap with vibrations is from one snapshot, so its difference from the gap at rest is noisy. A gap is at Γ. It passes over one filled level for every 20 anions, and up to as many empty ones that are spread over fewer than ten atoms. The optical permittivity is from r²SCAN in VASP.", "check_against_measurements": {"summary": "Barriers for holes were compared with 18 photoemission values from three groups, mostly of simple oxides on GaN. A change of insulator within one group's values was 0.63 eV off, against 1.03 eV for predicting no change, but among the metal oxides alone it was hardly better than predicting no change. Barriers for electrons failed the same check (1.6 eV off, no better than no change), and oxynitrides, the interface's own dipole and the other properties are unchecked.", "properties": {"barrier for holes": {"bar": "missed, with an error in a change of 0.63 eV, where 0.5 was allowed and predicting no change gives 1.03", "least_change_taken_as_resolved": "0.65 eV"}}, "failed": {"barrier for electrons": "an error in a change of 1.63 eV, against a bar of 0.50 and 1.60 for predicting no change"}}, "known_limit": "Against 12 measured cases on GaN and SiC, ten of this method's conduction edges were within about 0.8 eV, as often high as low. MgO's was about 3 eV too low, and that of an oxide of Al and Ti 1.5 eV too high. So a change in the barrier for electrons between insulators was no better than predicting none. Where our DFT code holds a lanthanide's 4f shell in the core, it uses pslibrary's PAW files with an added f projector. That projector was set by agreement with VASP, so a repeat in VASP isn't wholly independent.", "caveats": ["The learned potential treated Sm as Y. DFT has Sm with its 4f shell in the core, so the edges leave out any 4f levels.", "By our own rule, a cell is partly crystallised if its cations' strongest Bragg peak is over half a perfect crystal's. Glassy ones have 0.15 to 0.4 of it, and some lie between.", "The hybrid's gaps of these glasses can miss those of real films by about 2 eV either way. Silica's is 9.9 eV against a measured 8.9 (Afanas'ev and Stesmans, 2000), and MgO's barriers on GaN are 2.3 eV for holes and 0.1 for electrons, against a measured 1.2 and 2.8 (Supardan and colleagues, 2019)."], "quench_ps": 13.8, "partly_crystallised": false, "density_g_cm3": 6.544, "optical_permittivity_zz": 3.991, "gap_ev": {"r2scan": 3.916, "hse06": 4.874, "dielectric_dependent_pbe0": 5.613, "dielectric_dependent_pbe0_with_vibrations": 5.432}, "cations": {"Sc": {"anions_around": 5.5, "median_bond_angstrom": 2.079}, "Sm": {"anions_around": 6.219, "median_bond_angstrom": 2.359}}, "largest_force_left_ev_angstrom": 0.036, "structure_from_learned_potential": {"lattice_angstrom": [[11.324, 0.0, 0.0], [0.0, 11.324, 0.0], [0.0, 0.0, 11.324]], "sites_fractional": [["Sc", 0.5195, 0.5303, 0.3364], ["O", 0.9788, 0.6844, 0.9155], ["O", 0.1982, 0.1521, 0.0097], ["Sm", 0.9316, 0.2755, 0.7339], ["Sm", 0.8655, 0.0093, 0.2915], ["Sm", 0.8807, 0.804, 0.0477], ["Sm", 0.6804, 0.7829, 0.7855], ["Sm", 0.0482, 0.7724, 0.3428], ["O", 0.2969, 0.4092, 0.7745], ["O", 0.7864, 0.5549, 0.8093], ["O", 0.4264, 0.1689, 0.8445], ["Sm", 0.7939, 0.7024, 0.4894], ["O", 0.017, 0.3058, 0.564], ["Sm", 0.4088, 0.7772, 0.9659], ["O", 0.4689, 0.8922, 0.1382], ["Sm", 0.5914, 0.5378, 0.0149], ["Sm", 0.1412, 0.9928, 0.132], ["O", 0.5385, 0.8967, 0.8863], ["Sc", 0.3268, 0.233, 0.7051], ["Sm", 0.9565, 0.6231, 0.7153], ["O", 0.7958, 0.0908, 0.4836], ["O", 0.142, 0.2466, 0.7768], ["Sm", 0.1398, 0.0574, 0.8299], ["O", 0.29, 0.666, 0.8529], ["Sm", 0.2651, 0.607, 0.4664], ["Sc", 0.3169, 0.7666, 0.2197], ["O", 0.1683, 0.7715, 0.4873], ["O", 0.1066, 0.546, 0.5748], ["Sm", 0.138, 0.1897, 0.4228], ["Sc", 0.6869, 0.4996, 0.6669], ["Sc", 0.2027, 0.9179, 0.5804], ["O", 0.5371, 0.6545, 0.8705], ["Sm", 0.6129, 0.0419, 0.5184], ["O", 0.1917, 0.6437, 0.2757], ["Sc", 0.4033, 0.5558, 0.7669], ["Sm", 0.4301, 0.9861, 0.7498], ["O", 0.8882, 0.8607, 0.4288], ["Sm", 0.3836, 0.2305, 0.0184], ["O", 0.0793, 0.022, 0.5015], ["O", 0.845, 0.3604, 0.3331], ["Sm", 0.959, 0.284, 0.1709], ["O", 0.5578, 0.9122, 0.387], ["O", 0.5793, 0.1808, 0.3774], ["O", 0.5456, 0.4384, 0.7479], ["O", 0.5887, 0.4225, 0.4671], ["Sm", 0.4987, 0.7668, 0.5325], ["Sm", 0.5956, 0.2627, 0.8002], ["O", 0.3163, 0.173, 0.3447], ["O", 0.2629, 0.925, 0.2734], ["O", 0.8548, 0.7818, 0.6666], ["O", 0.8506, 0.5333, 0.5716], ["O", 0.091, 0.8834, 0.717], ["Sm", 0.6613, 0.267, 0.1232], ["O", 0.7471, 0.3114, 0.6678], ["O", 0.9639, 0.2559, 0.9475], ["Sm", 0.433, 0.0353, 0.2802], ["Sm", 0.7287, 0.2858, 0.4657], ["O", 0.8148, 0.141, 0.1474], ["O", 0.3762, 0.8915, 0.5911], ["O", 0.5108, 0.1336, 0.1283], ["O", 0.3577, 0.4545, 0.3467], ["O", 0.4763, 0.656, 0.1232], ["O", 0.427, 0.6968, 0.3613], ["O", 0.7693, 0.6374, 0.0759], ["O", 0.6084, 0.9085, 0.6544], ["O", 0.0356, 0.119, 0.256], ["Sm", 0.905, 0.504, 0.962], ["O", 0.2899, 0.9255, 0.8728], ["Sm", 0.212, 0.4639, 0.1992], ["Sc", 0.1359, 0.3366, 0.9391], ["O", 0.2804, 0.3848, 0.0418], ["Sm", 0.1473, 0.7855, 0.8888], ["O", 0.392, 0.6166, 0.6035], ["Sm", 0.7846, 0.5275, 0.2384], ["O", 0.7756, 0.9021, 0.9256], ["O", 0.0535, 0.438, 0.076], ["O", 0.9317, 0.0862, 0.758], ["Sm", 0.8717, 0.0822, 0.9451], ["O", 0.6686, 0.6455, 0.349], ["O", 0.9875, 0.8815, 0.1974], ["Sm", 0.9278, 0.9585, 0.6058], ["O", 0.6898, 0.1507, 0.9343], ["O", 0.498, 0.1777, 0.6217], ["O", 0.0284, 0.9523, 0.971], ["O", 0.8057, 0.3969, 0.0896], ["Sm", 0.5957, 0.7848, 0.2372], ["O", 0.0249, 0.4497, 0.803], ["O", 0.2289, 0.7974, 0.0702], ["Sc", 0.1551, 0.4036, 0.6695], ["O", 0.6446, 0.6675, 0.617], ["O", 0.7367, 0.8973, 0.1704], ["Sm", 0.9848, 0.4567, 0.4453], ["O", 0.2631, 0.0727, 0.6781], ["O", 0.6055, 0.4474, 0.2065], ["O", 0.2649, 0.3083, 0.5534], ["Sm", 0.6192, 0.9887, 0.0294], ["O", 0.5504, 0.3483, 0.9832], ["O", 0.0955, 0.3599, 0.3129], ["Sm", 0.4289, 0.2941, 0.4474], ["O", 0.9246, 0.6201, 0.3474]]}, "structure_after_r2scan": {"lattice_angstrom": [[11.671, 0.133, 0.031], [0.133, 11.662, -0.202], [0.031, -0.202, 11.437]], "sites_fractional": [["Sc", 0.5162, 0.529, 0.3421], ["O", 0.9849, 0.6833, 0.9179], ["O", 0.1829, 0.1608, 0.0164], ["Sm", 0.9257, 0.2832, 0.7326], ["Sm", 0.8634, 0.0118, 0.2939], ["Sm", 0.8829, 0.808, 0.0475], ["Sm", 0.6807, 0.7873, 0.7864], ["Sm", 0.0458, 0.7719, 0.3447], ["O", 0.3203, 0.4126, 0.7376], ["O", 0.7927, 0.5598, 0.8137], ["O", 0.4157, 0.1713, 0.8414], ["Sm", 0.7947, 0.7003, 0.4933], ["O", 0.0208, 0.3032, 0.5671], ["Sm", 0.4129, 0.784, 0.9635], ["O", 0.476, 0.8938, 0.1352], ["Sm", 0.5919, 0.5353, 0.9975], ["Sm", 0.1427, 0.9899, 0.1349], ["O", 0.5407, 0.9051, 0.8854], ["Sc", 0.3244, 0.2276, 0.6982], ["Sm", 0.9625, 0.6214, 0.718], ["O", 0.7979, 0.095, 0.4844], ["O", 0.1596, 0.255, 0.7839], ["Sm", 0.1404, 0.0623, 0.8295], ["O", 0.2985, 0.6676, 0.8415], ["Sm", 0.2653, 0.6085, 0.4732], ["Sc", 0.3169, 0.7589, 0.219], ["O", 0.1564, 0.766, 0.4984], ["O", 0.1098, 0.5381, 0.5821], ["Sm", 0.1376, 0.1813, 0.4252], ["Sc", 0.695, 0.5049, 0.6806], ["Sc", 0.2021, 0.9141, 0.5793], ["O", 0.5416, 0.6669, 0.8646], ["Sm", 0.6185, 0.0429, 0.5173], ["O", 0.1945, 0.6457, 0.2751], ["Sc", 0.4114, 0.559, 0.7578], ["Sm", 0.4287, 0.9853, 0.7462], ["O", 0.8797, 0.8597, 0.4285], ["Sm", 0.3758, 0.2272, 0.022], ["O", 0.0797, 0.0065, 0.4923], ["O", 0.8436, 0.3602, 0.331], ["Sm", 0.957, 0.2798, 0.1727], ["O", 0.56, 0.9096, 0.3853], ["O", 0.579, 0.1791, 0.3782], ["O", 0.564, 0.4568, 0.7832], ["O", 0.5805, 0.4211, 0.464], ["Sm", 0.507, 0.7635, 0.5265], ["Sm", 0.5857, 0.2672, 0.8021], ["O", 0.3128, 0.1725, 0.3343], ["O", 0.2679, 0.9155, 0.2772], ["O", 0.86, 0.7809, 0.6685], ["O", 0.8499, 0.5278, 0.5772], ["O", 0.0952, 0.8903, 0.7162], ["Sm", 0.655, 0.2708, 0.1253], ["O", 0.7403, 0.3192, 0.6687], ["O", 0.961, 0.2601, 0.9453], ["Sm", 0.435, 0.0294, 0.2808], ["Sm", 0.7246, 0.2899, 0.4654], ["O", 0.8119, 0.1406, 0.1435], ["O", 0.3686, 0.8731, 0.5963], ["O", 0.5084, 0.1351, 0.1308], ["O", 0.3573, 0.4555, 0.3474], ["O", 0.4758, 0.6599, 0.1114], ["O", 0.4231, 0.6933, 0.3547], ["O", 0.7652, 0.6452, 0.0836], ["O", 0.6055, 0.9055, 0.6489], ["O", 0.0301, 0.1162, 0.2572], ["Sm", 0.9087, 0.5058, 0.9674], ["O", 0.2887, 0.933, 0.876], ["Sm", 0.2095, 0.4609, 0.2019], ["Sc", 0.1269, 0.3264, 0.9489], ["O", 0.2704, 0.3852, 0.0331], ["Sm", 0.1512, 0.7866, 0.8862], ["O", 0.4076, 0.6119, 0.5955], ["Sm", 0.7792, 0.5272, 0.2401], ["O", 0.7794, 0.9073, 0.9244], ["O", 0.0482, 0.4339, 0.0849], ["O", 0.9391, 0.0945, 0.755], ["Sm", 0.8708, 0.0857, 0.9421], ["O", 0.658, 0.6451, 0.3592], ["O", 0.9903, 0.8831, 0.1982], ["Sm", 0.9317, 0.9553, 0.6066], ["O", 0.6866, 0.1566, 0.9304], ["O", 0.493, 0.1782, 0.621], ["O", 0.0296, 0.9535, 0.9713], ["O", 0.7965, 0.3996, 0.0825], ["Sm", 0.602, 0.7772, 0.226], ["O", 0.0292, 0.446, 0.8056], ["O", 0.2321, 0.7976, 0.0692], ["Sc", 0.1611, 0.4, 0.6738], ["O", 0.6491, 0.6625, 0.6241], ["O", 0.738, 0.9004, 0.171], ["Sm", 0.9876, 0.4522, 0.4474], ["O", 0.2599, 0.0703, 0.668], ["O", 0.601, 0.4538, 0.2085], ["O", 0.2565, 0.2949, 0.55], ["Sm", 0.6233, 0.9948, 0.0325], ["O", 0.5367, 0.3442, 0.9895], ["O", 0.0966, 0.352, 0.3124], ["Sm", 0.4228, 0.2948, 0.4442], ["O", 0.9249, 0.6171, 0.3522]]}, "run_times": ["r²SCAN and HSE06 on the channel's crystal in our DFT code (8 atoms): 8 s on 16 vCPUs (Intel Xeon).", "melt, quench and vibrations of the glass with PET-MAD, 6 runs (100 atoms): 2,267 to 2,489 s each on 4 vCPUs (AMD EPYC).", "r²SCAN relaxation of the glass in our DFT code, 6 runs (100 atoms): 123 to 608 s each on 16 vCPUs (AMD EPYC, Intel Xeon).", "levels of the glass in our DFT code, once with HSE06 and twice with dielectric-dependent PBE0, 6 runs (100 atoms): 244 to 701 s each on 16 vCPUs (AMD EPYC, Intel Xeon).", "melt and quench of the insulator on the channel with PET-MAD, 10 runs (270 atoms): 1,084 to 4,039 s each on 16 vCPUs (AMD EPYC).", "r²SCAN relaxation of the stack in our DFT code, 10 runs (366 atoms): 302 to 954 s each on 16 vCPUs (AMD EPYC, Intel Xeon)."]}